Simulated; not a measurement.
{"step": "CHC* + O* → C2* + OH*", "face": "Co(0001)", "about": "Part of a network of reactions for the thermal atomic layer deposition of Co on itself. The slab was cut from the crystal at rev-vdW-DF2's lattice (a = 2.478, c = 4.003 Å), and is 6.0 Å thick, with its lowest 50% of atoms held. It's a magnet in rev-vdW-DF2, with up to 1.7 μB on an atom, and the learned potentials that proposed its structures take no spin. In rev-vdW-DF2's tests of this slab with Cl, CO and an adatom, a finer k-mesh than the energies' moved an energy of adsorption by up to 0.02 eV (1.2%), a wider cell (where the site was the same) by 0.01 eV (0.7%), and more held layers by 0.02 eV (0.9%), where the percentages are of those energies' mean size. r²SCAN+rVV10 makes the clean slab a stronger magnet than rev-vdW-DF2 does (1.80 μB an atom against 1.67), and can stand apart on it: counted from CH₄ and H₂, it puts a C atom 0.67 eV higher, against at most 0.13 on the pure metals without spin.", "method": "Plane-wave PAW DFT in our DFT code. rev-vdW-DF2 made the structures and vibrations, from starts that learned potentials proposed, and r²SCAN+rVV10, optB88-vdW and RPBE are single points on those structures. optB88-vdW is close kin to rev-vdW-DF2, so their agreement shows little, and RPBE has no dispersion, so it binds large fragments too weakly. A star marks what is adsorbed. Each fragment is alone in its cell on a clean face, where a film that grows is crowded and rough. Energies are electronic, with no zero-point energy unless they say so. The slab is Co64, with its lowest 32 atoms held, in a cell of 0.85 nm² by 22.5 Å, with a dipole correction. Its k-mesh is 2×2 shifted for structures and 3×3 shifted for energies, which are extrapolated from a Gaussian smearing of 0.2 eV. Each energy had a search for lower electronic states. rev-vdW-DF2's also tested for a magnet, and the other methods have spin only where it found one. Wavenumbers are with the slab held still, so by the reduced mass the stretch of a bond to one of its atoms is too low, by up to about half where that atom is much the lighter. Reactants and products are each at their lowest found, and apart, from runs that aren't among those timed here. Atoms count as bonded within 1.22 times the sum of their covalent radii plus 0.1 Å, and hollows of different stacking aren't told apart.", "search": "The learned potential PET-MAD began 18 scans and 40 guesses with the bonds half made, and refined the lowest, which it also tried at 24 other places. Another learned potential climbed from 32 copies of the lowest tops. DFT tried 3 of the lowest paths, and a lower one may exist. Moves between sites and conformers are taken to be faster than the step. One calculator jumped between all these structures, which is the likely cause of any warning on its trajectory's energy.", "known_errors": ["Against 15 barriers of small molecules on Ru, Rh, Ir and NiAl, derived from measurements (three are those of functionals that match molecular beams, one of them RPBE), the mean absolute error was 0.41 eV (46% of the mean size) in rev-vdW-DF2, 0.50 (55%) in r²SCAN+rVV10, 0.35 (39%) in optB88-vdW and 0.16 (18%) in RPBE. On average rev-vdW-DF2 put the 7 from the gas 0.56 eV (77%) too low, the 5 splittings on the surface 0.29 eV (31%) too low and the 3 recombinations 0.28 eV (22%) too high. In rev-vdW-DF2, 29 differences between them of over 0.2 eV (0.87 on average) were 58% off, and 86% had the right sign. So rev-vdW-DF2 missed our pass mark (0.2 eV and 25%, with differences under 50% off and 85% right in sign). RPBE met it. Trends between faces are barely tested. No measured case had a halogen, a precursor or a large ligand, or was on Mo or a silicide.", "A random 162 steps were searched again on PET-MAD alone, about three times as hard and from another seed. In rev-vdW-DF2 its top was over 0.1 eV lower (about 14% of a typical barrier) in 24, and that much higher in 11. Only 10 of the lower ones were converged saddles that lead to the products, and those were at most 0.5 eV lower.", "As a test of the program alone, VASP made r²SCAN+rVV10 single points on the same structures for 1099 steps of smaller fragments without spin. Its barriers differed from our DFT code's by a mean 0.004 eV (0.6% of their mean size), and by at most 0.03."], "outcome": "The top is a saddle that was converged on DFT's forces, with a negative curvature along its mode. DFT relaxations from its two sides gave the structures before and after it. Those could stop at 0.05 eV/Å, so either may be a shelf and no true minimum.", "top_above_the_reactants_eV": {"rev-vdW-DF2": 1.54, "r²SCAN+rVV10": 1.24, "optB88-vdW": 1.58, "RPBE": 1.52, "range": "0.34 eV, 23% of their mean size (0.34 eV without RPBE)"}, "reaction_energy_eV": {"rev-vdW-DF2": 0.79, "r²SCAN+rVV10": 0.47, "optB88-vdW": 0.78, "RPBE": 0.77, "range": "0.32 eV, 46% of their mean size (0.32 eV without RPBE)", "signs": "agree"}, "rates": {"about": "By transition-state theory, at kT/h over the highest in free energy of the top and the two sides, with no tunnelling, diffusion or count of equivalent paths. Where two fragments meet, a constant is per site, and is to be multiplied by both coverages. The adsorbate's atoms vibrate harmonically on a rigid slab, with imaginary modes and those under 50 cm⁻¹ raised to that, which understates the entropy of what is loosely bound.", "°C": [200, 300, 400], "forward": {"rev-vdW-DF2_zero_point_change_to_the_top_eV": -0.14, "rev-vdW-DF2_prefactor_over_the_top_at_300_°C_per_s": "1.2e+13", "log10_rate_constant_per_s": {"rev-vdW-DF2": [-2.0, 0.7, 2.6], "r²SCAN+rVV10": [1.2, 3.3, 4.8], "optB88-vdW": [-2.3, 0.4, 2.3], "RPBE": [-1.7, 0.9, 2.8], "range": [3.5, 2.9, 2.5], "range_without_RPBE": [3.5, 2.9, 2.5]}}, "backward": {"rev-vdW-DF2_zero_point_change_to_the_top_eV": -0.13, "rev-vdW-DF2_prefactor_over_the_top_at_300_°C_per_s": "6.3e+12", "log10_rate_constant_per_s": {"rev-vdW-DF2": [6.1, 7.3, 8.1], "r²SCAN+rVV10": [5.9, 7.1, 8.0], "optB88-vdW": [5.7, 7.0, 7.9], "RPBE": [6.2, 7.4, 8.2], "range": [0.5, 0.4, 0.3], "range_without_RPBE": [0.4, 0.3, 0.2]}}}, "in_rev-vdW-DF2": {"apart": {"CHC*": "C to 3 Co (×2)", "O*": "O to 3 Co", "C2*": "C to 3 Co (×2)", "OH*": "O to 3 Co"}, "along_the_path": {"before": {"eV_against_the_top_on_the_structures_mesh": -1.34, "parting_C2–H3_Å": 1.09, "forming_H3–O4_Å": 2.71, "bonded": "C to 3 Co (×2); O to 3 Co"}, "top": {"eV_against_the_top_on_the_structures_mesh": 0.0, "parting_C2–H3_Å": 1.44, "forming_H3–O4_Å": 1.24, "bonded": "C to 3 Co (×2); O to 3 Co"}, "after": {"eV_against_the_top_on_the_structures_mesh": -0.55, "parting_C2–H3_Å": 3.02, "forming_H3–O4_Å": 0.97, "bonded": "C to 3 Co (×2); O to 3 Co"}}, "at_the_top": {"bonds_to_the_slab_Å": {"C1–Co(s)": [1.87, 2.0, 2.01], "C2–Co(s)": [2.05, 2.06, 2.1], "O4–Co(s)": [1.9, 1.94, 2.08]}, "own_bonds_Å": {"C1–C2": 1.33, "H3–O4": 1.24}, "bader_charge_e": -1.62, "bader_charges_e": {"C1": -0.5, "C2": -0.56, "H3": 0.47, "O4": -1.02}, "work_function_eV": {"clean": 5.21, "with_it": 5.42}, "d_band_centre_of_the_bonded_atoms_when_clean_eV": -1.39, "moment_of_the_cell_μB": {"clean": 106.89, "with_it": 106.31}, "largest_move_of_a_slab_atom_Å": 0.15, "wavenumbers_cm-1": "1565i 254 282 308 359 363 434 457 531 1024 1290 1477", "structure_Å": "C1 0.00 0.00 1.33; C2 -0.06 1.33 1.46; H3 -0.74 2.55 1.79; O4 -1.38 3.53 1.37; Co(s) 0.01 -1.44 0.14; Co(s) -1.34 0.65 -0.01; Co(s) 1.33 0.71 0.02; Co(s) 0.07 2.82 0.06; Co(s) -2.56 2.84 0.05; Co(s) -1.22 4.99 0.11"}}, "run_times": ["a search for a fragment's poses with the learned potential PET-MAD (67 atoms): 78 s on 16 vCPUs (AMD EPYC).", "a search for a step's saddles with the learned potential PET-MAD (68 atoms): 327 s on 16 vCPUs (AMD EPYC).", "rev-vdW-DF2 search for a saddle and its ends in our DFT code, with the learned potential PET-MAD choosing the steps, 2 runs (68 atoms): 630 to 2,364 s each on 16 vCPUs (AMD EPYC, Intel Xeon).", "rev-vdW-DF2 relaxation of a slab in our DFT code (64 atoms): 82 s on 16 vCPUs (Intel Xeon).", "rev-vdW-DF2 single point on a slab in our DFT code, with a search for lower electronic states, 3 runs (64 to 68 atoms): 138 to 294 s each on 16 vCPUs (Intel Xeon).", "r²SCAN+rVV10 single point on a slab in our DFT code, with a search for lower electronic states, 2 runs (64 to 68 atoms): 241 to 352 s each on 16 vCPUs (AMD EPYC).", "optB88-vdW single point on a slab in our DFT code, with a search for lower electronic states, 2 runs (64 to 68 atoms): 277 to 376 s each on 16 vCPUs (Intel Xeon).", "RPBE single point on a slab in our DFT code, with a search for lower electronic states, 2 runs (64 to 68 atoms): 124 to 171 s each on 16 vCPUs (AMD EPYC, Intel Xeon).", "searches for saddles and their ends with a learned potential, and not DFT (68 atoms): 14 s on one shared H100.", "rev-vdW-DF2 force constants of an adsorbate by finite differences in our DFT code (68 atoms): 461 s on 16 vCPUs (AMD EPYC)."]}